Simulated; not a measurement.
{"subject": "GaN with O on 2.08% of the N sites (9.2×10²⁰ cm⁻³)", "series": ["Dopants on 2.08% of the N sites of GaN (9.2×10²⁰ cm⁻³)", "O on N in GaN"], "host": {"name": "GaN", "space_group": "P6_3mc", "conventional_vectors_ang": {"a": [1.592, 2.757, 0.0], "b": [1.592, -2.757, 0.0], "c": [0.0, 0.0, -5.184]}, "about": "Its lattice was relaxed beforehand in our DFT code, with r²SCAN.", "conduction_edge_at": "Γ", "valence_edge_at": "Γ"}, "cell": {"about": "One neutral dopant in a periodic cell with the undoped lattice, so the dopants form an ordered array, all of them substitutional, with no pairs, clusters or compensating defects. It doesn't show whether so much can be dissolved, or how much of it would be active in a real sample. In particular, one neutral dopant can't form a negative DX centre by taking another's electron.", "formula": "Ga48N47O", "nearest_dopants_apart_ang": 10.4, "vectors_ang": [[0.0, 0.0, 10.369], [0.0, 11.029, 0.0], [-9.552, 5.515, 0.0]]}, "structure": {"method": "r²SCAN in VASP 6.6.1 (our patched build), on a k-mesh of 3×3×3, through Γ, with our own optimiser. PBEsol first relaxed 6 starts with no symmetry in a cell of 72 atoms: the dopant on its site, with its neighbours moved out or in, with a bond broken in either of two ways, and shaken. r²SCAN then relaxed the lowest few there, each with the symmetry that it nearly had, and the best once more with no symmetry and a bond stretched. The lowest, and up to three others that might be lower at this concentration, were then relaxed in this cell. A form with less symmetry is taken only if it's lower by about 0.03 eV. In r²SCAN, a dopant whose valence differs from the replaced atom's began with a moment, and unless one is given lost it, or was lower without it. A hybrid's own relaxation, which wasn't run, might trap a carrier that this leaves free.", "site": "N site, beside 4 Ga", "point_group": "3m", "keeps_the_site's_symmetry": true, "dopant's_move_ang": 0.0, "bonds_ang": ["Ga 2.021", "Ga 2.021", "Ga 2.021", "Ga 2.030"], "the_replaced_atom's_bonds_ang": ["Ga 1.946", "Ga 1.946", "Ga 1.946", "Ga 1.954"], "atoms_near_the_dopant_ang": ["O 0.000 0.000 0.000", "Ga 0.000 1.908 0.666", "Ga -1.653 -0.954 0.666", "Ga 1.652 -0.954 0.666", "Ga 0.000 0.000 -2.030", "N 0.000 1.840 -2.580", "N -1.593 -0.920 -2.580", "N 1.593 -0.920 -2.580", "N 0.000 1.832 2.593", "N -1.586 -0.916 2.593", "N 1.586 -0.916 2.593", "N -1.584 -2.754 -0.003", "N -1.593 2.748 -0.003", "N 3.177 0.005 -0.003", "N 1.593 2.748 -0.003", "N -3.177 0.005 -0.003", "N 1.584 -2.754 -0.003", "Ga 0.000 0.000 3.246", "Ga 3.191 1.842 0.646", "Ga 0.000 -3.685 0.646", "Ga -3.191 1.842 0.646", "Ga -1.601 2.761 -1.959", "Ga 3.192 0.006 -1.959", "Ga 1.601 2.761 -1.959", "Ga -1.591 -2.767 -1.959", "Ga -3.192 0.006 -1.959", "Ga 1.591 -2.767 -1.959"]}, "lattice_strain": {"method": "r²SCAN in VASP 6.6.1 (our patched build): the doped cell's stress, less the undoped cell's and corrected for the plane waves' cutoff and the forces left on its atoms, over the host's stiffness. This is the strain that would free the cell, to first order, averaged over the dopant's orientations. It includes the free carriers' own effect. The bands below are at the undoped lattice, and the gap's further change is the undoped host's under this strain, in r²SCAN.", "known_error": "Against measured lattices, for 17 dopants in Si, Ge, diamond, GaAs, GaSb and two oxides, the median error in the strain over the dopants' density was 0.25 Å³, or 9%, with every sign right, which passed our check. In those oxides, Nb's in SrTiO₃ was 1% too large, and Sn's in In₂O₃ 37% too small. It has no layered host.", "mean_linear_strain_percent": 0.162, "by_axis_percent": {"across c": 0.132, "along c": 0.223}, "linear_strain_over_the_dopants'_density_ang3": 1.77, "gap's_further_change_eV": -0.037}, "bands": {"method": "Each method is a self-consistent run in VASP 6.6.1 (our patched build) on the structure above, with a Gaussian smearing of 0.08 eV and no spin–orbit coupling. Our own script unfolds its orbitals by projecting them on the host's Bloch states. A doped cell's band edge is where most of the weight of the host's edge state has gone, so the dopant's own states may lie in the gap beyond it. Where the dopant splits degenerate states, an edge or valley is the mean of those that fold onto one k-point of the cell. Changes are from the same cell with no dopant, and an edge's own shift is against the mean potential at the cores of the host's atoms beyond the dopant's neighbours. A share on an atom is that of the weight within all the atoms' spheres. Carriers count as free where over half of their orbital (or 35%, if that gives a whole number of them) lies on the host's few states nearest the edge, or nearly all on its nearest dozen, and the edge itself holds some. Two filled orbitals that share one such state evenly count as one. The plane waves reach 430 eV, with the PAW files Ga_d_GW, N_GW and O_GW. The undoped host's Fermi surface for that many carriers comes from fine k-meshes of its primitive cell, in the same method, at 0 K, and gives the rigid bands' values. The unfolded band's shift and slope at one pair of k-points then give the values with the dopant, and those with the same carriers in a uniform background in its place. Those points lie away from the array's Bragg planes, on HSE06's surface for the nearest of 0.5, 1, 2 or 3 carriers in the cell. An ordered array also slows an orbital just by mixing in the host's states that it folds nearby, as a random alloy wouldn't. So the slope is divided by that which the same mixture of up to 14 of the nearest would have in the rigid bands. The Fermi level and the edges keep the array's repulsion between those states, except among nearly level ones, whose mean is taken. The optical mass is ne²/ε₀ωp², with ωp unscreened, so a measured plasma edge lies lower by about √ε∞. It has no enhancement by phonons. None of these functionals has the carriers' dynamical screening, which narrows a real doped crystal's gap, and only the hybrid has part of their exchange. The absorption edge is the lowest vertical transition that the carriers don't block, whether or not it's allowed, with no excitons or band tails. The band that holds no carriers is taken to shift as its edge does. The array folds host states near the conduction edge onto each other, and the dopant's self-consistent potential mixes them. The scattering potential is the root-mean-square matrix element between those that first become nearly level, about 1.21 eV from the edge and 0.61 Å⁻¹ apart, times the cell's volume. Where a second band is nearly level at the same wavevector, the mean includes the element with it too, which may be zero by symmetry. In the Born approximation the rate of scattering between them goes as its square. It isn't a mobility, and says nothing of scattering between other states. It's left out where the dopant mixes them strongly with further levels.", "known_error": "The masses missed our check against measured plasma energies: for 10 pairs of host and dopant, HSE06's median error was 32%, and the meta-GGAs' 19 to 34%. In HSE06, Mo in In₂O₃ got no mass, and counts as a miss. P in Ge was within 1%, Sn in In₂O₃ about 10% too light, C in GaAs 45% too heavy, and Nb in SrTiO₃ 65% too light. Two labs' masses for Al in ZnO themselves differ by a factor of 1.8. The rise of the absorption edge, or of the Fermi level over the valence edge, missed our check: for 10 donors in oxides and GaN, HSE06's was always above the measured one, by a median of 0.24 eV, or 82%, and the meta-GGAs' by 0.23 to 0.29 eV. It had the right order in 39 of the 41 pairs of one lab's samples that differ by over 0.05 eV. The gap's narrowing by carriers missed our check: for Si in β-Ga₂O₃ and Zn in GaAs, HSE06 gave only about 12% of that inferred from measurements, and the meta-GGAs about 5%. In our tests on F in ZnO and Al in Si, a cutoff of 620 eV with finer grids moved the meta-GGAs' change of gap, Fermi level and mass by at most 1%. For Al in 54 atoms of Si, a finer k-mesh moved HSE06's by 3%, 1% and under 1%. The array's shape matters. For 147 dopants in two shapes of cell, scaled to one concentration, r²SCAN's change of gap differed by a median of 0.012 eV (28% of it), and for one in ten by over 0.04 eV, or more than its own size. Between two shapes of cell, for 120 donors and acceptors in r²SCAN, the dopant's effect on the Fermi level differed by a median of 0.006 eV (2% of its depth), and for one in ten by over 0.04 eV (9%). Its effect on the mass differed by under 4% of the mass for nine in ten.", "HSE06, a screened hybrid": {"k_mesh": "2×2×2, shifted off Γ", "spin": "It was run without spin.", "outcome": "Each dopant gives 1 free electron to the host's conduction band, or 9.2×10²⁰ cm⁻³.", "undoped_gap_eV": 3.197, "gap_change_eV": -0.174, "conduction_edge": {"shift_eV": -0.223, "weight_kept_percent": 97, "on_the_dopant_percent": 1.8}, "valence_edge": {"shift_eV": -0.048, "weight_kept_percent": 97, "on_the_dopant_percent": 0.4}, "free_electrons": {"with_the_dopant": {"fermi_level_above_the_conduction_edge_eV": 1.142, "fermi_level_above_the_valence_edge_eV": 4.164, "absorption_edge's_rise_eV": 1.129, "optical_mass_in_electron_masses": 0.405, "unscreened_plasma_energy_eV": 1.77}, "undoped_in_a_uniform_background": {"gap_change_eV": -0.102, "fermi_level_above_the_conduction_edge_eV": 1.187, "absorption_edge's_rise_eV": 1.246, "optical_mass_in_electron_masses": 0.398, "unscreened_plasma_energy_eV": 1.78}, "undoped_with_rigid_bands": {"fermi_level_above_the_conduction_edge_eV": 1.159, "absorption_edge's_rise_eV": 1.32, "optical_mass_in_electron_masses": 0.406, "optical_mass_by_axis": {"across c": 0.423, "along c": 0.375}, "unscreened_plasma_energy_eV": 1.76, "states_at_the_fermi_level_per_eV_cm3": 1.6e+21}}, "band_at_the_fermi_surface": {"slope_over_the_undoped_band's": 1.0, "with_only_the_seven_nearest_put_down_to_the_array": 0.97, "with_the_array's_own_slowing": 0.92, "weight_kept_percent": 88, "on_the_dopant_percent": 3.3, "mostly_in_its_shell": "s", "on_the_replaced_atom_when_undoped_percent": 1.4}, "scattering_potential_for_electrons_eV_ang3": 140.0}, "r²SCAN, a meta-GGA": {"k_mesh": "3×3×3, through Γ", "spin": "It was run without spin.", "outcome": "Each dopant gives 1 free electron to the host's conduction band, or 9.2×10²⁰ cm⁻³.", "undoped_gap_eV": 2.326, "gap_change_eV": -0.092, "conduction_edge": {"shift_eV": -0.139, "weight_kept_percent": 98, "on_the_dopant_percent": 1.6}, "valence_edge": {"shift_eV": -0.047, "weight_kept_percent": 97, "on_the_dopant_percent": 0.4}, "free_electrons": {"with_the_dopant": {"fermi_level_above_the_conduction_edge_eV": 1.139, "fermi_level_above_the_valence_edge_eV": 3.373, "absorption_edge's_rise_eV": 1.201, "optical_mass_in_electron_masses": 0.427, "unscreened_plasma_energy_eV": 1.72}, "undoped_in_a_uniform_background": {"gap_change_eV": -0.017, "fermi_level_above_the_conduction_edge_eV": 1.177, "absorption_edge's_rise_eV": 1.313, "optical_mass_in_electron_masses": 0.419, "unscreened_plasma_energy_eV": 1.74}, "undoped_with_rigid_bands": {"fermi_level_above_the_conduction_edge_eV": 1.173, "absorption_edge's_rise_eV": 1.326, "optical_mass_in_electron_masses": 0.42, "optical_mass_by_axis": {"across c": 0.437, "along c": 0.388}, "unscreened_plasma_energy_eV": 1.73, "states_at_the_fermi_level_per_eV_cm3": 1.7e+21}, "rigid_bands'_change_with_spin_orbit_coupling": {"fermi_level's_depth_eV": 0.0, "optical_mass_percent": 0}}, "band_at_the_fermi_surface": {"slope_over_the_undoped_band's": 0.98, "with_only_the_seven_nearest_put_down_to_the_array": 0.95, "with_the_array's_own_slowing": 0.91, "weight_kept_percent": 89, "on_the_dopant_percent": 3.0, "mostly_in_its_shell": "s", "on_the_replaced_atom_when_undoped_percent": 1.4}, "scattering_potential_for_electrons_eV_ang3": 110.0}, "TASK, a meta-GGA made for band gaps": {"k_mesh": "3×3×3, through Γ", "spin": "It was run without spin.", "outcome": "Each dopant gives 1 free electron to the host's conduction band, or 9.2×10²⁰ cm⁻³.", "undoped_gap_eV": 2.979, "gap_change_eV": -0.102, "conduction_edge": {"shift_eV": -0.151, "weight_kept_percent": 98, "on_the_dopant_percent": 1.6}, "valence_edge": {"shift_eV": -0.049, "weight_kept_percent": 97, "on_the_dopant_percent": 0.4}, "free_electrons": {"with_the_dopant": {"fermi_level_above_the_conduction_edge_eV": 1.125, "fermi_level_above_the_valence_edge_eV": 4.002, "absorption_edge's_rise_eV": 1.179, "optical_mass_in_electron_masses": 0.412, "unscreened_plasma_energy_eV": 1.75}, "undoped_in_a_uniform_background": {"gap_change_eV": -0.034, "fermi_level_above_the_conduction_edge_eV": 1.161, "absorption_edge's_rise_eV": 1.284, "optical_mass_in_electron_masses": 0.405, "unscreened_plasma_energy_eV": 1.77}, "undoped_with_rigid_bands": {"fermi_level_above_the_conduction_edge_eV": 1.155, "absorption_edge's_rise_eV": 1.311, "optical_mass_in_electron_masses": 0.406, "optical_mass_by_axis": {"across c": 0.425, "along c": 0.373}, "unscreened_plasma_energy_eV": 1.76, "states_at_the_fermi_level_per_eV_cm3": 1.6e+21}}, "band_at_the_fermi_surface": {"slope_over_the_undoped_band's": 0.99, "with_only_the_seven_nearest_put_down_to_the_array": 0.96, "with_the_array's_own_slowing": 0.93, "weight_kept_percent": 91, "on_the_dopant_percent": 2.8, "mostly_in_its_shell": "s", "on_the_replaced_atom_when_undoped_percent": 1.3}, "scattering_potential_for_electrons_eV_ang3": 110.0}, "LAK, a meta-GGA made for gaps and bonding": {"k_mesh": "3×3×3, through Γ", "spin": "It was run without spin.", "outcome": "Each dopant gives 1 free electron to the host's conduction band, or 9.2×10²⁰ cm⁻³.", "undoped_gap_eV": 2.7, "gap_change_eV": -0.1, "conduction_edge": {"shift_eV": -0.145, "weight_kept_percent": 97, "on_the_dopant_percent": 1.7}, "valence_edge": {"shift_eV": -0.045, "weight_kept_percent": 97, "on_the_dopant_percent": 0.4}, "free_electrons": {"with_the_dopant": {"fermi_level_above_the_conduction_edge_eV": 1.095, "fermi_level_above_the_valence_edge_eV": 3.695, "absorption_edge's_rise_eV": 1.147, "optical_mass_in_electron_masses": 0.427, "unscreened_plasma_energy_eV": 1.72}, "undoped_in_a_uniform_background": {"gap_change_eV": -0.016, "fermi_level_above_the_conduction_edge_eV": 1.137, "absorption_edge's_rise_eV": 1.273, "optical_mass_in_electron_masses": 0.419, "unscreened_plasma_energy_eV": 1.74}, "undoped_with_rigid_bands": {"fermi_level_above_the_conduction_edge_eV": 1.134, "absorption_edge's_rise_eV": 1.285, "optical_mass_in_electron_masses": 0.419, "optical_mass_by_axis": {"across c": 0.436, "along c": 0.389}, "unscreened_plasma_energy_eV": 1.74, "states_at_the_fermi_level_per_eV_cm3": 1.7e+21}}, "band_at_the_fermi_surface": {"slope_over_the_undoped_band's": 0.98, "with_only_the_seven_nearest_put_down_to_the_array": 0.95, "with_the_array's_own_slowing": 0.9, "weight_kept_percent": 88, "on_the_dopant_percent": 3.1, "mostly_in_its_shell": "s", "on_the_replaced_atom_when_undoped_percent": 1.3}, "scattering_potential_for_electrons_eV_ang3": 130.0}, "agreement": "The methods agree on the number of free carriers. At the undoped lattice the gap narrows in HSE06, r²SCAN, TASK and LAK. Against the rigid bands', the optical mass changes by no more than 8% in HSE06, r²SCAN, TASK and LAK."}, "run_times": ["PBEsol relaxation of a doped cell in VASP, 6 runs (72 atoms): 216 to 376 s each on 8 vCPUs (AMD EPYC, Intel Xeon).", "r²SCAN relaxation of a doped cell in VASP, 4 runs (72 to 96 atoms): 370 to 8,642 s each on 32 vCPUs (AMD EPYC).", "r²SCAN bands of the doped cell in VASP (96 atoms): 931 s on 32 vCPUs (Intel Xeon).", "r²SCAN bands of the undoped cell in VASP (96 atoms): 757 s on 32 vCPUs (AMD EPYC).", "r²SCAN bands of the undoped cell with carriers in a uniform background in VASP (96 atoms): 861 s on 32 vCPUs (AMD EPYC).", "TASK bands of the doped cell in VASP (96 atoms): 1,135 s on 32 vCPUs (AMD EPYC).", "TASK bands of the undoped cell in VASP (96 atoms): 1,838 s on 32 vCPUs (AMD EPYC).", "TASK bands of the undoped cell with carriers in a uniform background in VASP (96 atoms): 839 s on 32 vCPUs (AMD EPYC).", "LAK bands of the doped cell in VASP (96 atoms): 1,015 s on 32 vCPUs (AMD EPYC).", "LAK bands of the undoped cell in VASP (96 atoms): 771 s on 32 vCPUs (AMD EPYC).", "LAK bands of the undoped cell with carriers in a uniform background in VASP (96 atoms): 876 s on 32 vCPUs (AMD EPYC).", "HSE06 bands of the doped cell in VASP (96 atoms): 10,281 s on 32 vCPUs (AMD EPYC).", "HSE06 bands of the undoped cell in VASP (96 atoms): 7,916 s on 32 vCPUs (AMD EPYC).", "HSE06 bands of the undoped cell with carriers in a uniform background in VASP (96 atoms): 8,756 s on 32 vCPUs (AMD EPYC).", "r²SCAN stress of the doped cell in VASP (96 atoms): 1,098 s on 32 vCPUs (AMD EPYC).", "r²SCAN stress of the undoped cell in VASP (96 atoms): 964 s on 32 vCPUs (AMD EPYC)."]}